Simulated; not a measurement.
{"formula": "Bi4V2O11", "space_group": "P1", "property": "band gap", "method": {"name": "HSE06, without phonons or spin–orbit coupling, but for the values that name the coupling", "program": "dft"}, "notes": ["The change that spin–orbit coupling makes to the gap is from HSE06 made self-consistent with it.", "Coordinates of k are in the reciprocal axes of the conventional cell."], "caution": "The crystal's structure or ground state is in some doubt; see the notes after the results.", "structure": {"cell": {"a": 5.711, "b": 6.886, "c": 8.475, "alpha": 76.56, "beta": 75.04, "gamma": 69.87}, "sites": [["Bi", "1a", 0, 0, 0], ["Bi", "1a", 0.0736, 0.4235, 0.6472], ["Bi", "1a", 0.579, 0.604, 0.3436], ["Bi", "1a", 0.9062, -0.0051, 0.5398], ["V", "1a", 0.4451, 0.1384, 0.2945], ["V", "1a", 0.5839, 0.8214, 0.9024], ["O", "1a", 0.0208, 0.059, 0.7404], ["O", "1a", 0.1744, 0.0928, 0.2877], ["O", "1a", 0.217, 0.6985, 0.5122], ["O", "1a", 0.3456, 0.7186, 0.011], ["O", "1a", 0.4012, 0.297, 0.4414], ["O", "1a", 0.4439, 0.0746, 0.8564], ["O", "1a", 0.5894, 0.2403, 0.1142], ["O", "1a", 0.659, 0.8958, 0.3561], ["O", "1a", 0.7524, 0.7292, 0.7172], ["O", "1a", 0.7974, 0.7762, 0.0321], ["O", "1a", 0.8289, 0.4218, 0.5027]], "relaxed_in": "r²SCAN", "starting_structure": "a calculated one from the Alexandria database"}, "values": {"band_gap_eV": 4.09, "gap_type": "indirect", "valence_top_at": "Γ", "conduction_bottom_at": "zone-boundary point k = (0.5, 0.5, 0.5)", "least_direct_gap_eV": 4.14, "least_direct_gap_at": "Γ", "band_gap_with_spin_orbit_eV": 3.61, "least_direct_gap_with_spin_orbit_eV": 3.73}, "ground_state": {"method": "r²SCAN", "program": "dft", "energy_above_hull_meV_per_atom": 80, "band_gap_eV": 3.19, "band_gap_with_spin_orbit_eV": 2.89, "magnetic_order": "none"}, "notes_on_the_results": {"notes": ["The remaining notes are on the crystal's structure and ground state.", "Such an estimate is often off by about 10 meV per atom. The estimate rests on a structure that a learned potential relaxed, and DFT didn't.", "Another structure of this formula, one from the Materials Project in space group P2_1/c, lies 75 meV per atom below the crystal."], "on_the_method": {"known_error": "In our tests on 35 oxides of early transition metals to which it gave over 4 eV, HSE06's gap was always wider than the measured one, mostly an edge of absorption, by 1.0 eV on average."}}, "run_times": {"this_property": ["HSE06 single point with band energies, 2 runs (17 atoms): 21 s (12 k-points, bands at 3 k-points) and 22 s (18 k-points, bands at 9 k-points) on 16 vCPUs (Intel Xeon).", "HSE06+SOC single point with band energies (17 atoms, 12 k-points, bands at 3 k-points): 2.5 min on 16 vCPUs (Intel Xeon).", "Together these used 52 vCPU-minutes."]}}